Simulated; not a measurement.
{"formula": "MgHg3Te4", "space_group": "I-42m", "property": "refractive index and optical absorption", "method": {"name": "r²SCAN+rVV10 by independent particles, moved to HSE06's gap, without excitons, local fields, phonons or spin–orbit coupling", "program": "dft", "known_error": "In our tests on 54 crystals with direct gaps over 1.2 eV, it missed the refractive index measured below the gap by 3% on average, while Abbe numbers were about a quarter too high, and absorption near the edge was often only half the measured."}, "notes": ["The remaining notes are on the crystal's structure and ground state.", "The ground state's two gaps alone don't show whether spin–orbit coupling has inverted the bands.", "With spin–orbit coupling a gap in r²SCAN+rVV10 is usually too narrow, unless the bands are inverted, so it needn't be nearer the real one than the gap without."], "caution": "Some of these results are doubtful; see the notes after them.", "values": {"refractive_index_at_long_wavelengths": 3.1, "electronic_permittivity": 9.58, "refractive_index_at_589_nm": 3.55, "refractive_index_at_589_nm_by_polarisation": {"across c": 3.56, "along c": 3.52}, "birefringence_at_long_wavelengths": 0.014, "birefringence_at_589_nm": 0.04, "abbe_number": null, "onset_of_direct_absorption_at_1_per_μm_eV": 0.84, "onset_above_band_gap_eV": 0.04, "onset_of_direct_absorption_at_10_per_μm_eV": 2.09, "direct_absorption_at_589_nm_per_μm": 10, "efficiency_of_an_ideal_solar_cell_0.5_μm_thick_by_direct_absorption_percent": 24.7}, "structure": {"cell": {"a": 6.502, "c": 13.008}, "sites": [["Mg", "2a", 0, 0, 0], ["Hg", "2b", 0, 0, 0.5], ["Hg", "4d", 0, 0.5, 0.25], ["Te", "8i", 0.2471, 0.2471, 0.1236]], "relaxed_in": "r²SCAN+rVV10", "starting_structure": "a calculated one from the Alexandria database"}, "ground_state": {"method": "r²SCAN+rVV10", "program": "dft", "energy_above_hull_meV_per_atom": 13, "magnetic_order": "none"}, "notes_on_the_results": {"notes": ["Every transition is moved up by 0.39 eV, which makes the least direct gap 0.80 eV, as in HSE06. That is also its band gap.", "The transition across r²SCAN+rVV10's least direct gap, at Γ, is allowed: its Kane energy 2|p|²/m is 10.36 eV, as a mean over polarisations. That is summed over the 3 transitions within about 0.03 eV of the lowest.", "The polarisations' onsets lie close together: their spread, from where one reaches 1 per μm to where all do, is 0.02 eV.", "Up to 8 eV, the mean ε₂, smoothed, has peaks of 11 at 2.7 eV, 9.8 at 4.5 eV, 9.5 at 5.6 eV and 9.3 at 6.4 eV.", "Light of 589 nm lies above the direct gap, so the index there is the real part of a complex one, which we haven't tested and which can change fast with the wavelength. The mean index rises by 0.4394 from 656 to 486 nm, for an Abbe number of 5.8, which doesn't count, since the crystal absorbs at or near those wavelengths.", "Sunlight (AM1.5G) offers 54.7 mA/cm² above the band gap of 0.80 eV, of which a film 500 nm thick on a mirror, with no reflection at its front, absorbs 52.4. With only the radiative loss of a perfect absorber with that gap, a film's efficiency would be 24.7%.", "Spin–orbit coupling, which is left out, narrows the least direct gap by 0.30 eV, and may move the onsets by as much. A solar cell's efficiency could be far from this one.", "The onsets share the error of HSE06's gap. In our tests on 27 semiconductors to which it gave under 1 eV, HSE06 missed the measured gap by 0.2 eV on average.", "The remaining notes are on the crystal's structure and ground state.", "In r²SCAN+rVV10, a gap as narrow as this crystal's is often half the real one, or less."]}, "run_times": {"this_property": ["HSE06 single point (8 atoms, 75 k-points): 16 s on 16 vCPUs (AMD EPYC).", "r²SCAN+rVV10 single point with independent-particle optics, 2 runs (8 atoms, 147 k-points): 40 s (1 k-point for the optics, 12 empty bands) and 4.3 min (48 empty bands) on 4 vCPUs (AMD EPYC).", "Together these used 24 vCPU-minutes."]}}